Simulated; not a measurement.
{"what": "Decomposition of CH3CCC(CH3)O in the gas", "formula": "C5H6O", "about": "The first step by which one uncharged molecule falls into two, in the gas, which competes with atomic layer deposition. Routes of several steps, chains of radicals, reactions between molecules and those on surfaces weren't searched, and any of them can be far faster. The molecule is a precursor, a co-reactant or a possible by-product of a cycle that deposits a conductor, and may never have been made. Formulas show which atoms are joined, and no multiple bonds.", "method": {"program": "The DFT code, in Gaussian basis sets, with all electrons and scalar relativity (X2C), but for the values that are marked as in plane waves.", "search": "The learned potential OrbMol-v2 searched each species' shapes, conformers and spins. It also ranked the breaking of every bond outside a ring, and the usual eliminations, in which an atom or group moves through a ring of up to six to another that then leaves. It sought the saddles of up to six with low products. DFT followed the loss of each ligand from a metal, and what the potential found likeliest of the rest. Retro-ene steps, those that break two bonds of a ring, and most within one alkyl group weren't searched.", "structures": "The lowest few forms of each low spin, and the saddles, were relaxed in PBE0-D3(BJ), which also gave the harmonic vibrations. That used x2c-TZVPPall on C and H, and the energies' basis on other atoms.", "energies": "Single points on those structures, each with a search for lower electronic states, in x2c-TZVPPall (quadruple zeta from K on) with added diffuse functions, and with no counterpoise correction. Open shells are unrestricted, and so is a singlet where that lowers it. Each species has the spin that is lowest in ωB97M-V, which is the main method, and a saddle has the molecule's. ωB97M(2) is a double hybrid, which can fail badly for a partly filled d shell.", "CCSD(T)": "On restricted Hartree–Fock orbitals, in x2c-TZVPPall, plus MP2's change on going to x2c-QZVPPall with added diffuse functions. Hf to Hg instead have cc-pwCVTZ-PP and cc-pwCVQZ-PP, with core potentials. The valence is correlated, with any shells just under it. It isn't extrapolated to a complete basis.", "plane_waves": "Four functionals that are used on metals' surfaces are shown for comparison, and enter no rate. They are PAW single points on the same structures and spins, with 10 Å or more between periodic images, and cutoffs centred on 510 or 570 eV. RPBE has no dispersion, and optB88-vdW is close kin to rev-vdW-DF2, so their agreement shows little.", "thermal_terms": "An ideal gas of rigid rotors with unscaled harmonic vibrations, in one conformer. The entropy of modes under about 100 cm⁻¹ is damped by Grimme's formula. All the methods share these terms, and the spin–orbit shift.", "charges_and_bond_orders": "Intrinsic charges come from the DFT code's own form of intrinsic atomic orbitals, and bond orders are Wiberg–Mayer indices in similar orbitals.", "rates": "A channel with a saddle has transition-state theory's rate, with no tunnelling. One without is a rough ceiling, as no path was calculated: the equilibrium constant, times the rate at which its products would rejoin at every collision of hard spheres 5 Å across. That ceiling and kT/h cap every channel. A barrier to rejoining, a change of spin or the need to line up can make the real rate lower by powers of ten. Each is then slowed to 100 Pa of N2 by Lindemann and Hinshelwood's formula, with strong collisions and harmonic states. They're forward rates alone, and an error of 10 kJ/mol changes one 8-fold at 300 °C. The shared entropies' error can be tenfold too, and isn't in the spread."}, "check_against_measurements": "On 36 measured main-group bond enthalpies (nearly all to H, halogens or alkyls, and none of them to Ga or In), ωB97M-V is off by a mean of 10 kJ/mol (3.1%), and passes the marks that were set beforehand. Against 5 measured rates of silanes' and aluminium alkyls' eliminations at high pressure, the rates were off by a mean factor of 18.1 in ωB97M-V, 19.8 in PBE0-D3(BJ) and 86.0 in r²SCAN-D4. As free-energy barriers, in ωB97M-V, 8 differences between them of over 0.2 eV (0.68 on average) were 29% off, and 100% had the right sign. So ωB97M-V missed our pass mark (tenfold, with differences under 50% off and 85% right in sign). No transition metal's rate was checked, nor the slowing at low pressure.", "searched": {"starts_of_the_molecule": 32, "channels_ranked_by_the_learned_potential": 7, "saddles_sought": 0, "saddles_that_it_found": 0}, "doubts": ["A molecule with a ring or a multiple bond often falls apart fastest by a shift of hydrogen, a retro-ene step or its ring's opening, which the total lacks."], "channels": [{"reaction": "CH3CCC(CH3)O → CH3CCCO + CH3", "how": "a covalent bond breaks", "products_less_the_molecule": {"enthalpy_at_298_K_kJ_per_mol": {"ωB97M-V": 359.6, "PBE0-D3(BJ)": 335.4, "r²SCAN-D4": 303.3, "ωB97M(2)": 366.1, "CCSD(T)": 360.6}, "agreement": "They agree on its sign, and span 63 kJ/mol, or 17% of ωB97M-V's.", "the_same_in_plane_waves": {"rev-vdW-DF2": 321.0, "r²SCAN+rVV10": 305.5, "optB88-vdW": 314.4, "RPBE": 291.0}, "PBE0-D3(BJ)_entropy_at_298_K_and_1_bar_J_per_mol_K": 159}, "ceiling_on_the_forward_rate_at_300_°C": {"log10_per_s_in_100_Pa_of_N2": {"ωB97M-V": -14.2, "PBE0-D3(BJ)": -12.0, "r²SCAN-D4": -9.1, "ωB97M(2)": -14.8, "CCSD(T)": -14.3}, "in_ωB97M-V": {"at_high_pressure": {"log10_per_s": -14.2, "Arrhenius_energy_kJ_per_mol": 361, "log10_of_the_prefactor_per_s": 18.7}, "log10_of_the_share_of_10_Pa_of_this_reactant_that_this_step_alone_would_split_at_equilibrium": -10.1}}}, {"reaction": "CH3CCC(CH3)O → CH3C(O)CCCH2 + H", "how": "a covalent bond breaks", "products_less_the_molecule": {"enthalpy_at_298_K_kJ_per_mol": {"ωB97M-V": 375.0, "PBE0-D3(BJ)": 356.1, "r²SCAN-D4": 345.4, "ωB97M(2)": 382.0, "CCSD(T)": 378.7}, "agreement": "They agree on its sign, and span 37 kJ/mol, or 10% of ωB97M-V's.", "the_same_in_plane_waves": {"rev-vdW-DF2": 359.3, "r²SCAN+rVV10": 345.7, "optB88-vdW": 355.2, "RPBE": 339.3}, "PBE0-D3(BJ)_entropy_at_298_K_and_1_bar_J_per_mol_K": 113}, "ceiling_on_the_forward_rate_at_300_°C": {"log10_per_s_in_100_Pa_of_N2": {"ωB97M-V": -17.5, "PBE0-D3(BJ)": -15.8, "r²SCAN-D4": -14.8, "ωB97M(2)": -18.1, "CCSD(T)": -17.8}, "in_ωB97M-V": {"at_high_pressure": {"log10_per_s": -17.5, "Arrhenius_energy_kJ_per_mol": 379, "log10_of_the_prefactor_per_s": 17.1}, "log10_of_the_share_of_10_Pa_of_this_reactant_that_this_step_alone_would_split_at_equilibrium": -12.0}}}], "these_channels_together": {"conditions": "10 Pa of the vapour in 100 Pa of N2. In ωB97M-V at 300 °C the fastest is CH3CCC(CH3)O → CH3CCCO + CH3, which has only a ceiling. It's for single molecules, with no oligomer counted.", "fastest_of_them_at_300_°C": "the same in every method", "log10_of_the_ceiling_on_the_forward_rate_per_s": {"100 °C": {"ωB97M-V": -31.9, "PBE0-D3(BJ)": -28.5, "r²SCAN-D4": -24.0, "ωB97M(2)": -32.8, "CCSD(T)": -32.0}, "200 °C": {"ωB97M-V": -21.2, "PBE0-D3(BJ)": -18.5, "r²SCAN-D4": -15.0, "ωB97M(2)": -21.9, "CCSD(T)": -21.3}, "300 °C": {"ωB97M-V": -14.2, "PBE0-D3(BJ)": -12.0, "r²SCAN-D4": -9.1, "ωB97M(2)": -14.8, "CCSD(T)": -14.3}, "400 °C": {"ωB97M-V": -9.4, "PBE0-D3(BJ)": -7.5, "r²SCAN-D4": -5.0, "ωB97M(2)": -9.9, "CCSD(T)": -9.4}}, "spread_across_methods_in_powers_of_ten": {"100 °C": 8.8, "200 °C": 6.9, "300 °C": 5.7, "400 °C": 4.9}, "°C_at_which_the_ceiling_on_the_forward_rate_reaches_0.01_per_s": {"ωB97M-V": 640, "PBE0-D3(BJ)": 580, "r²SCAN-D4": 500, "ωB97M(2)": 655, "CCSD(T)": 645}, "°C_at_which_CH3CCC(CH3)O → CH3CCCO + CH3_alone_would_split_1%_of_10_Pa_of_its_reactant_at_equilibrium": {"ωB97M-V": "over 800", "PBE0-D3(BJ)": 775, "r²SCAN-D4": 675, "ωB97M(2)": "over 800", "CCSD(T)": "over 800"}}, "species": [{"species": "CH3CCC(CH3)O", "spin_in_ωB97M-V": "singlet", "in_PBE0-D3(BJ)": {"bond_lengths_Å": {"C–H": [1.09], "C–C": [1.2, 1.45, 1.5], "C–O": [1.21]}, "dipole_moment_D": 3.87, "highest_filled_level_eV": -7.55, "orbital_gap_eV": 6.15, "zero_point_energy_kJ_per_mol": 246.3, "entropy_at_298_K_J_per_mol_K": 354, "atoms_Å": "C 0.000 0.000 0.000; H 0.691 0.000 0.846; H -0.828 0.668 0.247; H -0.394 -1.011 -0.119; C 0.674 0.449 -1.198; C 1.239 0.847 -2.184; C 1.915 1.302 -3.381; C 2.097 0.265 -4.452; H 1.124 -0.126 -4.758; H 2.669 -0.577 -4.058; H 2.612 0.703 -5.305; O 2.301 2.442 -3.495"}}, {"species": "CH3", "spin_in_ωB97M-V": "doublet", "in_PBE0-D3(BJ)": {"bond_lengths_Å": {"C–H": [1.08]}, "atoms_Å": "C 0.000 0.000 0.000; H 0.208 0.568 0.894; H -0.318 -1.029 0.076; H 0.110 0.460 -0.970"}}, {"species": "CH3CCCO", "spin_in_ωB97M-V": "doublet", "in_PBE0-D3(BJ)": {"bond_lengths_Å": {"C–H": [1.09], "C–C": [1.26, 1.29, 1.45], "C–O": [1.17]}, "atoms_Å": "C 0.000 0.000 0.000; H -0.094 -0.937 0.559; H -0.228 -0.190 -1.053; H 1.042 0.329 0.030; C -0.860 1.054 0.503; C -1.728 1.402 1.354; C -2.601 2.018 2.082; O -3.401 2.483 2.795"}}, {"species": "CH3C(O)CCCH2", "spin_in_ωB97M-V": "doublet", "in_PBE0-D3(BJ)": {"bond_lengths_Å": {"C–H": [1.08, 1.09], "C–C": [1.23, 1.35, 1.44, 1.5], "C–O": [1.21]}, "atoms_Å": "C 0.000 0.000 0.000; H 0.341 -1.011 0.183; H -0.933 0.140 -0.532; C 0.720 1.065 0.424; C 1.361 2.042 0.802; C 2.118 3.178 1.248; C 3.397 2.871 1.975; H 3.884 3.800 2.265; H 4.059 2.284 1.335; H 3.188 2.265 2.860; O 1.731 4.310 1.041"}}, {"species": "H", "spin_in_ωB97M-V": "doublet"}], "relaxed_again_in_plane_waves": {"method": "From the same search, relaxed in rev-vdW-DF2 with the spin held, and with vibrations by finite differences. Its entropy is harmonic, at 1 bar, with softer modes raised to 50 cm⁻¹.", "species": [{"species": "CH3CCC(CH3)O", "in_rev-vdW-DF2": {"spin": "singlet", "entropy_at_298_K_J_per_mol_K": 362, "wavenumbers_cm⁻¹_(imaginary_as_negative)": "-23 97 99 129 291 356 402 557 570 653 932 998 1007 1016 1027 1229 1332 1363 1411 1416 1419 1423 1662 2243 2942 2949 3000 3007 3008 3060"}}]}, "run_times": ["search over shapes, conformers and spins, with the learned potential OrbMol-v2, 4 runs (4 to 12 atoms): 16 to 33 s each on 4 vCPUs (AMD EPYC, Intel Xeon).", "rev-vdW-DF2 relaxations and vibrations in plane waves, in the DFT code (12 atoms): 922 s on 8 vCPUs (AMD EPYC).", "single points in four functionals in plane waves, in the DFT code, 6 runs (1 to 12 atoms): 67 to 172 s each on 8 vCPUs (AMD EPYC).", "PBE0-D3(BJ) relaxations and vibrations, in the DFT code, 5 runs (1 to 12 atoms): 3 to 109 s each on 4 vCPUs (AMD EPYC).", "single points in four functionals, with PBE0's charges and bond orders, in the DFT code, 5 runs (1 to 12 atoms): 4 to 63 s each on 4 vCPUs (AMD EPYC).", "survey of the ways to fall apart, with the learned potential OrbMol-v2 (12 atoms): 20 s on 4 vCPUs (AMD EPYC).", "CCSD(T) in a triple-zeta basis, and MP2 in a quadruple-zeta one, in the DFT code, 2 runs (11 to 12 atoms): 21 to 107 s each on 16 vCPUs (AMD EPYC).", "CCSD(T) in a triple-zeta basis, and MP2 in a quadruple-zeta one, in the DFT code, 2 runs (1 to 4 atoms): 2 to 4 s each on 4 vCPUs (AMD EPYC).", "CCSD(T) in a triple-zeta basis, and MP2 in a quadruple-zeta one, in the DFT code (8 atoms): 88 s on 8 vCPUs (AMD EPYC)."]}